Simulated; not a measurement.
{"formula": "NbPt8Al2", "space_group": "C2/m", "property": "Bader charges", "method": {"name": "r²SCAN, with Bader's analysis of the density", "program": "our DFT code", "known_error": "In our tests on over 100 crystals, our DFT code's and VASP's mean charges of an element differed by 0.01 e in the median, and by about 0.3 e at most, in perchlorates, where our DFT code's match a calculation with all the electrons."}, "notes": ["Sites are numbered by element in the order of the structure's list, and are given only where an element's atoms differ by 0.05 e or more.", "A Bader charge is not an oxidation state: in a salt it's usually smaller, and in an alloy it also counts how the atoms share the space.", "Our own script averages the atoms' charges, and gives any maximum of the density on a bond between two like atoms of a non-metal or metalloid to those atoms.", "Electrons between the atoms, as in an electride, count as an atom's unless the density has a maximum there.", "The values leave out spin–orbit coupling."], "structure": {"cell": {"a": 13.972, "b": 4.006, "c": 6.327, "beta": 109.79}, "sites": [["Nb", "2a", 0, 0, 0], ["Pt", "4i", 0.1091, 0, 0.4594], ["Pt", "4i", 0.1798, 0, 0.9309], ["Pt", "4i", 0.3541, 0, 0.8009], ["Pt", "4i", 0.4578, 0, 0.274], ["Al", "4i", 0.2827, 0, 0.3506]], "relaxed_in": "r²SCAN", "starting_structure": "a calculated one from the Alexandria database"}, "values": {"mean_charges_e": {"Nb": 1.73, "Pt": -0.77, "Al": 2.21}, "charges_of_unlike_sites_e": {"Pt1": -1.03, "Pt2": -0.7, "Pt3": -0.81, "Pt4": -0.53}, "mean_basin_volumes_Å3": {"Nb": 11.6, "Pt": 18.2, "Al": 4.8}}, "ground_state": {"method": "r²SCAN", "program": "our DFT code", "energy_above_hull_meV_per_atom": 68, "magnetic_order": "none"}, "run_times": {"this_property": ["Our DFT code, r²SCAN single point with Bader charges (11 atoms, 560 k-points): 21 s on 16 vCPUs (Intel Xeon)."]}}